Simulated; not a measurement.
{"formula": "TlPrTe2", "space_group": "R-3m", "property": "lattice thermal conductivity", "of": {"temperature_K": 600}, "method": {"name": "the phonons' Boltzmann equation with three-phonon, four-phonon and isotope scattering, and wave-like tunnelling between branches, on forces from r²SCAN+rVV10", "program": "Our DFT code, phono3py 4.13 and FourPhonon 1.3, with our own scripts for the force constants", "known_error": "In our tests near 300 K, some in PBEsol, crystals that were too anharmonic for this method or had imaginary modes came out at 0.3 to 4 times the measured value."}, "notes": ["The crystal is taken as perfectly ordered, and any mixing of its elements on one kind of site, as in a solid solution, would usually lower the conductivity, and greatly if their masses differ widely.", "Wavevectors q are in the reciprocal axes of the conventional cell.", "The vibrations are calculated without spin–orbit coupling, which can shift them with such heavy atoms.", "Our tests of these vibrations against measurement had no crystal with a partly filled 4f shell in the core.", "The remaining notes are on the crystal's structure and ground state.", "Pr is calculated as trivalent, with its 4f electrons held in the core, so their moment and levels are left out. Its PAW file is pslibrary's, regenerated with an added f projector that was set by agreement with VASP.", "Without spin–orbit coupling, a narrow gap in r²SCAN+rVV10 of a compound of Sb, Te, Hg or Tl can be too wide as well as too narrow.", "With spin–orbit coupling a gap in r²SCAN+rVV10 is usually too narrow, so it needn't be nearer the real one than the gap without.", "The ground state's values with spin–orbit coupling are our DFT code's without it, plus the changes that VASP finds in r²SCAN, since our DFT code can't add it with our PAW files that hold 4f electrons in the core."], "caution": "Some of these results are doubtful; see the notes after them.", "values": {"conductivity_W_per_m_K": null}, "structure": {"cell": {"a": 4.561, "c": 24.214}, "sites": [["Tl", "3a", 0, 0, 0], ["Pr", "3b", 0, 0, 0.5], ["Te", "6c", 0, 0, 0.2418]], "relaxed_in": "r²SCAN+rVV10", "starting_structure": "a calculated one from the Materials Project"}, "ground_state": {"method": "r²SCAN+rVV10", "program": "our DFT code", "energy_above_hull_meV_per_atom": 0, "magnetic_order_without_4f_moments": "none"}, "notes_on_the_results": {"notes": ["The conductivity isn't settled, since in displacements as large as thermal motion's at 600 K the cubic forces are 32.4% of the harmonic ones, and we trust force constants of the lattice at rest only up to 30%. The fitted force constants give no imaginary phonon.", "Its phonons' widths are on average 8.2% of their frequencies, where we trust this perturbation theory only up to 8%. The solution itself came to 0.61 W/(m K), as a mean over directions. That and the figures below may be far off, and count as no values. In our tests, crystals that were too anharmonic mostly came out at 0.4 to 0.9 times their measured conductivities, but CuI at 4 times. The force constants were fitted to the forces in 108 randomly displaced supercells, with Born charges found by perturbation theory in our DFT code with r²SCAN.", "By direction, the solution came to 0.64 W/(m K) in the plane of a and b, and 0.55 along c.", "The heat capacity is 1.14 MJ/(m³ K). In displacements as large as classical thermal motion's, the cubic forces are 32% of the harmonic ones. The strongest bonds set that figure, which says little of a loosely held atom. Over all the modes, most of which carry little heat, the phonons' widths are on average 8.2% of their frequencies. Four-phonon collisions make 26% of the scattering of those that carry the heat.", "Half of the heat is carried by phonons below 26 cm⁻¹, and nine tenths below 96, in a spectrum that reaches 160. Half is carried by free paths of over 8.2 nm, in modes that hold 1.7% of the heat capacity. Half is carried by phonons that are faster than 1.5 km/s, and half by those that live longer than 5.1 ps. These medians follow whichever modes still carry the heat, so more scattering can raise them.", "By frequency, in steps of 20 cm⁻¹ from zero, the shares of the heat are 35, 40, 6, 7, 1, 3 and 6%, with 1% above 140. By branch, counted from the lowest at each wavevector, the first 6 carry 37, 25, 14, 2, 6 and 4%, and the other 6 together 11%.", "These are the 8 modes with the largest shares of the heat on this mesh of 3,969 wavevectors, each with its number of equivalent wavevectors, its frequency, speed and lifetime, and their joint share: branch 2 at q = (1/21, 0, 1/3), ×6, 9 cm⁻¹, 1.8 km/s, 81 ps, 3.5%; branch 1 at q = (0, 1/21, 1/3), ×6, 9 cm⁻¹, 1.5 km/s, 110 ps, 3.5%; branch 3 at q = (1/21, 0, 0), ×6, 12 cm⁻¹, 3.2 km/s, 21 ps, 3.1%; branch 1 at q = (1/21, 0, 0), ×6, 7 cm⁻¹, 2.0 km/s, 41 ps, 2.4%; branch 3 at q = (0, 0, 1/3), ×2, 12 cm⁻¹, 2.7 km/s, 43 ps, 1.9%; branch 2 at q = (1/21, 0, 0), ×6, 7 cm⁻¹, 2.1 km/s, 28 ps, 1.8%; branch 1 at q = (1/21, 0, 1/3), ×6, 9 cm⁻¹, 1.5 km/s, 53 ps, 1.6%; branch 1 at q = (1/21, 1/21, 0), ×6, 9 cm⁻¹, 1.2 km/s, 90 ps, 1.6%. The modes nearest Γ also stand for the longer waves that the mesh misses, so their shares, and those of the lowest frequencies, depend on the mesh. The four-phonon rates are sampled at random, so the lifetime and share of a mode that is scattered mostly that way can be far off.", "It would be 35% higher without four-phonon scattering, the same with one isotope of each element, and 1% lower by relaxation times, which treat every collision as resisting the flow. Tunnelling between modes gives 17% of it, or 0.11 W/(m K), which is left out of the shares of the heat above. Our own correction for the longest sound waves, which phono3py's mesh samples poorly, gives 7% of the conductivity. In grains of 100 nm, whose walls scatter every phonon, it is 0.52 W/(m K), or 85% as much. That includes 0.11 W/(m K) of tunnelling, which was calculated again with the walls' scattering added to the modes' widths. Of the heat in those grains, tunnelling aside, half is carried below 29 cm⁻¹ and nine tenths below 115, and the lowest three branches carry 72%. With tunnelling, the conductivity within such a grain is 0.56 W/(m K) along a, 0.56 along b and 0.43 along c. Tunnelling isn't calculated again for the mean values without four-phonon scattering and with one isotope of each element, but is held at 0.11 W/(m K).", "By the fitted force constants, the lowest optical mode at Γ is 45 cm⁻¹, moving the atoms mostly perpendicular to c, with 65% of its kinetic energy on Tl, 18% on Pr and 16% on Te; and the lowest mode of the waves that double the cell, at q = (0, 1/2, 1), is 31 cm⁻¹, with 62% of its kinetic energy on Tl, 24% on Te and 14% on Pr. Under 40 cm⁻¹ the fit can be off by tens of cm⁻¹, and can hide a weak instability. A mode can be low because its atoms are heavy, so these shares needn't show which atom is held most loosely.", "At 600 K its phonons are strongly damped. Heat then also shifts their frequencies, which is left out, and can change the value by a third or more. The 4f levels of Pr, which scatter phonons and hold heat in a real crystal, are left out.", "A separate calculation of its harmonic spectrum, by frozen waves, found no imaginary mode at its own wavevectors.", "The remaining notes are on the crystal's structure and ground state.", "The ground state's band edges weren't searched for again with spin–orbit coupling, so its gap with that may be too wide."]}, "run_times": {"this_property": ["Drawing of randomly displaced supercells: 1 s on 4 vCPUs (Intel Xeon).", "Our DFT code, r²SCAN+rVV10 single point, 66 runs: from 8 s (16 atoms, 2×2×2 k-mesh) to 35 s (32 atoms, 4 k-points) on 4 vCPUs (AMD EPYC), summing to 22 min.", "Our DFT code, r²SCAN+rVV10 single point, 46 runs: from 9 s (28 atoms, 2×2×2 k-mesh) to 32 s (32 atoms, 18 k-points) on 16 vCPUs (AMD EPYC), summing to 11 min.", "Our DFT code, r²SCAN DFPT permittivity and Born charges with their ground state (4 atoms, 108 k-points, 864-point k-mesh for the field's response in a reduced basis, 1,176-point k-mesh for the sum of the electric susceptibility): 2.7 min on 4 vCPUs (AMD EPYC).", "phono3py and FourPhonon, phonon Boltzmann transport with three-phonon scattering and randomly sampled four-phonon processes, after a fit of force constants to given forces (4 atoms, 3,969 three-phonon q-points): 3.0 min on 16 vCPUs (AMD EPYC).", "Together these used 5.3 vCPU-hours."]}}